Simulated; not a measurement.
{"formula": "Nb2S", "space_group": "P4/nmm", "property": "optical response and colour of a metal", "method": {"name": "r²SCAN+rVV10", "program": "dft", "known_error": "In our tests on 21 metals, its reflectance near 633 nm missed the measured one by 4 percentage points in the median, but by 19 to 28 in copper, TiN and AuAl₂, and in an earlier test by 38 in VN."}, "notes": ["The spectrum is that of independent particles, without local fields or spin–orbit coupling. The free electrons' damping isn't calculated, but taken as 0.1 eV. The transitions between bands are smeared by 0.1 eV, and their lifetimes, which would smooth peaks and dips, are left out.", "A reflectance is a flat surface's at normal incidence, and the colour is that of its mirror reflection in daylight. They and ε are means over polarisations. The film is free-standing and has that mean ε, and the sunlight is AM1.5G. The sphere is far smaller than the wavelength, and a value for a range is a mean over photon energy.", "The lowest plasmon is taken as the first energy at which ε₁ rises through zero with an ε₂ under 2, or under 5 if that zero is sharp. The strongest peak of energy loss can lie far higher. Over 8 eV ε₁ often grazes zero, so the plasmon can be many eV wide, and another zero could have counted. Its energy hasn't been tested against measurement."], "caution": "The crystal's structure or ground state is in some doubt; see the notes after the results.", "values": {"unscreened_plasma_energy_of_free_electrons_eV": 3.68, "least_unscreened_plasma_energy_over_polarisations_eV": 2.24, "polarisation_of_plasmon_and_onset": "across c", "lowest_plasmon_eV": 22.27, "interband_onset_eV": null, "reflectance_percent": {"450 nm": 51, "550 nm": 53, "633 nm": 55, "650 nm": 56}, "permittivity_at_633_nm": {"ε1": -0.84, "ε2": 20}, "interband_ε2": {"0.5 eV": 67, "0.75 eV": 52, "1 eV": 48, "1.25 eV": 35, "1.5 eV": 29, "2 eV": 20, "3 eV": 13, "5 eV": 12}, "plasmonic_quality_−ε1/ε2_at_633_nm": 0.04, "colour_CIELAB": {"L*": 78, "a*": 2, "b*": 3, "C*": 4}, "sunlight_absorbed_by_an_opaque_piece_percent": 41, "daylight_through_a_10_nm_film_percent": 25, "width_of_hyperbolic_range_eV": 0.0, "absorption_of_a_small_sphere_in_water_um2_per_um3": {"400 to 700 nm": 14, "700 to 1350 nm": 4.3}, "mean_interband_ε2_from_800_to_2500_nm": 45}, "structure": {"origin_choice": 2, "cell": {"a": 3.337, "c": 9.249}, "sites": [["Nb", "2c", 0.25, 0.25, 0.0832], ["Nb", "2c", 0.25, 0.25, 0.729], ["S", "2c", 0.25, 0.25, 0.3704]], "relaxed_in": "r²SCAN+rVV10", "starting_structure": "a guess, made by putting other elements into a structure that a learned potential had relaxed, and scaling its cell"}, "ground_state": {"method": "r²SCAN+rVV10", "program": "dft", "energy_above_hull_meV_per_atom": 33, "magnetic_order": "none"}, "notes_on_the_results": {"notes": ["The free electrons' plasma energy is 3.68 eV (4.2 across c and 2.2 along c). The plasmon is given for light polarised across c, where the crystal conducts best. That polarisation's ε₁ first rises through zero at 2.50 eV, but with an ε₂ of 16 that is too damped to count as a plasmon. The lowest zero that is sharp, or has little loss, is the plasmon at 22.27 eV.", "For light polarised across c, the ε₂ of the transitions between bands is already over 1 at 0.3 eV, the lowest energy that is looked at, so no onset is given. A clear window, in which it stays under 1 just above the plasmon, is looked for only where the plasmon lies under 5 eV.", "At 633 nm, by axis, ε is −4.4 + 20i across c and 6.2 + 19i along c. Depending on the polarisation, it reflects 58% across c and 49% along c, a contrast of 10 points by the unrounded values.", "The absorption of a small sphere of it in water has no strong, clear peak between 0.5 and 5 eV, but rises to 43 μm² per μm³ by 5 eV. The sphere's plasmon needs ε₁ near −3.5 and a small ε₂.", "From 0.43 eV to 2.49 eV, ε₁ is negative for one polarisation and positive for another, and that is the widest of several such stretches. But to count as hyperbolic it has to be larger in size than ε₂ in both, and no such range is 0.05 eV wide. Within that stretch it comes nearest at 0.52 eV, where ε is −42 + 96i across c and 15 + 34i along c.", "The remaining notes are on the crystal's structure and ground state.", "The crystal's relaxation moved far from the starting structure.", "Another structure of this formula, one built by analogy in space group C2/m, lies 9 meV per atom below the crystal."]}, "run_times": {"this_property": ["r²SCAN+rVV10 single point with independent-particle optics (6 atoms, 588 k-points, 52 empty bands): 12 min on 4 vCPUs (AMD EPYC)."]}}